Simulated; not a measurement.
{"formula": "CaMg2In5", "space_group": "I4/mmm", "property": "relaxed structure and formation energy", "method": {"name": "r²SCAN", "program": "dft", "known_error": "On alloys and other crystals with few anions or none in our tests, it missed measured formation enthalpies by 0.05 eV per atom and volumes by 1.5% on average. Its competing phases and elements may have used any of our builds. Put on one zero, their energies agreed within 0.13 meV per atom in nine of ten, but about one magnetic run in fifty ended in another state."}, "notes": ["A learned potential took the relaxation's first steps, and DFT finished it. No distortion of lower symmetry was looked for, except any that an order of spins or orbitals brings, so the crystal may be unstable against one.", "The hull is built from a list of measured and predicted phases of these elements, in the same method. Most of those were relaxed by a learned potential and then loosely by DFT, which in a few left the potential's cell as it was.", "The states at the Fermi level are averaged over about 0.1 eV.", "A label such as In1 counts that element's sites, in the structure's order.", "The formation energy is relative to fcc Ca, hcp Mg and tetragonal In.", "Our list of phases has no other structure of this formula, so none was compared."], "structure": {"cell": {"a": 4.632, "c": 18.152}, "sites": [["Ca", "2a", 0, 0, 0], ["Mg", "4e", 0, 0, 0.2471], ["In", "2b", 0, 0, 0.5], ["In", "8g", 0, 0.5, 0.1329]], "relaxed_in": "r²SCAN", "before_relaxation": {"source": "a calculated one from the Alexandria database", "space_group": "I4/mmm", "cell": {"a": 4.727, "c": 17.925}, "sites": [["Ca", "2a", 0, 0, 0], ["Mg", "4e", 0, 0, 0.2475], ["In", "2b", 0, 0, 0.5], ["In", "8g", 0, 0.5, 0.1331]]}}, "values": {"formation_energy_eV_per_atom": -0.27, "energy_above_hull_meV_per_atom": 26, "cohesive_energy_eV_per_atom": 2.46, "band_gap_eV": 0.0, "states_at_fermi_level_per_eV_per_atom": 0.38, "unenhanced_sommerfeld_coefficient_mJ_per_K2_per_mol_of_atoms": 0.89, "density_g_per_cm3": 5.65, "volume_Å3_per_atom": 24.34, "magnetic_order": "none", "dimensions_of_bonding": 3, "is_polar": false, "nearest_neighbours_Å": {"Mg–In": 3.11, "Ca–In": 3.28}, "neighbours": {"Ca": "12 In (4 at 3.28 and 8 at 3.34 Å) [cuboctahedron]", "Mg": "8 In (4 at 3.11 and 4 at 3.18 Å) and 4 Mg at 3.28 Å [cuboctahedron]", "In1": "4 Ca at 3.28 Å and 8 In at 3.34 Å [cuboctahedron]", "In2": "4 Mg (2 at 3.11 and 2 at 3.18 Å), 6 In (4 at 3.28 and 2 at 3.34 Å) and 2 Ca at 3.34 Å [cuboctahedron]"}, "lowest_mixture_of_other_formulas": [{"formula": "Mg3In4", "space_group": "Cmmm", "share_of_atoms": 0.5, "formation_energy_eV_per_atom": -0.123, "structure_is_by_analogy": true}, {"formula": "CaIn2", "space_group": "P6_3/mmc", "share_of_atoms": 0.375, "formation_energy_eV_per_atom": -0.594, "structure_is_from": "the Materials Project"}, {"formula": "Mg2In5", "space_group": "P4/mbm", "share_of_atoms": 0.125, "formation_energy_eV_per_atom": -0.096, "structure_is_by_analogy": true}], "energy_above_that_mixture_meV_per_atom": 26}, "notes_on_the_results": {"notes": ["The relaxed crystal is itself among the listed phases, one from Alexandria.", "No moments survive from a start with parallel spins."]}, "run_times": {"relaxation_and_ground_state": ["The learned potential PET-MAD, first guess at the structure, which DFT may not use (8 atoms): 12 s on 4 vCPUs (AMD EPYC).", "r²SCAN single point, 4 runs (8 atoms): from 6 s (243 k-points, light settings) to 16 s (512 k-points) on 4 vCPUs (AMD EPYC), summing to 44 s.", "r²SCAN relaxation (8 atoms, 243 k-points, 4 steps): 13 s on 4 vCPUs (AMD EPYC).", "r²SCAN relaxation (8 atoms, 512 k-points, 6 steps): 11 s on 16 vCPUs (AMD EPYC).", "r²SCAN single point with band energies (8 atoms, 243 k-points, bands at 127 k-points): 7 s on 16 vCPUs (AMD EPYC).", "Together these used 9.4 vCPU-minutes."]}}